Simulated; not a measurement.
{"series": "Adatoms on W(110) with Pb in a quarter of its top layer", "what_changes": "the adatom", "about": "These values are gathered from the members' own records, and the series may have further members that aren't given here. A pair of members is compared in the methods that have both. The methods disagree on it if two put it in opposite orders, each by more than any stated margin, and it's otherwise too close to tell if one is within that margin. Signs are counted likewise. A percentage is null where the mean size is within the margin. Agreement between methods doesn't show that they're right.", "quantities": [{"quantity": "barrier for hopping, in the easiest direction, in eV", "methods_and_checks": ["Plane-wave PAW in the DFT code. Sites and paths were searched on a learned potential that was corrected to each member's first method, and were converged in every semilocal one, while any hybrid's values are single points. A barrier for hopping is the highest saddle on the lowest route that was found from the adatom's lowest site to a copy of it, less that site's energy. On flat faces, mostly of metals, r²SCAN+rVV10's barriers have a median error of 26% against 87 measurements, which misses our mark of 20%. No strained, capped, alloyed or partly covered metal was among them."], "members": [{"member": "Cu", "r²SCAN+rVV10": 0.89, "PBEsol": 0.87, "RPBE": 0.714}, {"member": "Mo", "note": "Its own record lists a doubt, and the adatom is only metastable on the surface. A rearranged structure has an adsorption energy of -7.07 eV in r²SCAN+rVV10.", "r²SCAN+rVV10": 1.779, "PBEsol": 1.822, "RPBE": 1.688}, {"member": "Ru", "note": "Its own record lists a doubt, and the adatom is only metastable on the surface. A rearranged structure has an adsorption energy of -7.72 eV in r²SCAN+rVV10.", "r²SCAN+rVV10": 1.552, "PBEsol": 1.558, "RPBE": 1.412}], "agreement": {"margin": 0.02, "all methods": {"on_each_member's_sign": {"agree": 3, "disagree": 0}, "on_each_pair's_order": {"agree": 3, "disagree": 0}}, "PBEsol against r²SCAN+rVV10": {"on_each_member's_sign": {"agree": 3, "disagree": 0}, "on_each_pair's_order": {"agree": 3, "disagree": 0}, "mean_difference": 0.00967, "mean_absolute_difference_as_percent_of_the_mean_size": 1.6, "mean_absolute_difference_in_changes_between_members_as_percent_of_their_mean_size": 7.1}, "RPBE against r²SCAN+rVV10": {"on_each_member's_sign": {"agree": 3, "disagree": 0}, "on_each_pair's_order": {"agree": 3, "disagree": 0}, "mean_difference": -0.136, "mean_absolute_difference_as_percent_of_the_mean_size": 9.6, "mean_absolute_difference_in_changes_between_members_as_percent_of_their_mean_size": 9.6}}}, {"quantity": "adsorption energy, in eV", "methods_and_checks": ["Plane-wave PAW in the DFT code. Sites and paths were searched on a learned potential that was corrected to each member's first method, and were converged in every semilocal one, while any hybrid's values are single points. An adsorption energy is from the clean slab and the free atom, and is negative where the atom binds. Against 26 measured adsorption energies of metal atoms, nearly all on metals, r²SCAN+rVV10's median error is 26% (0.53 eV; always guessing the measured median gives 15%), and it binds too strongly in 21. That misses our mark of 10%."], "members": [{"member": "Cu", "r²SCAN+rVV10": -3.591, "PBEsol": -3.577, "RPBE": -2.769}, {"member": "Mo", "note": "Its own record lists a doubt, and the adatom is only metastable on the surface. A rearranged structure has an adsorption energy of -7.07 eV in r²SCAN+rVV10.", "r²SCAN+rVV10": -4.309, "PBEsol": -5.364, "RPBE": -4.224}, {"member": "Ru", "note": "Its own record lists a doubt, and the adatom is only metastable on the surface. A rearranged structure has an adsorption energy of -7.72 eV in r²SCAN+rVV10.", "r²SCAN+rVV10": -5.617, "PBEsol": -6.629, "RPBE": -5.245}, {"member": "W", "note": "Its own record lists a doubt, and the adatom is only metastable on the surface. A rearranged structure has an adsorption energy of -9.14 eV in r²SCAN+rVV10.", "r²SCAN+rVV10": -5.858, "PBEsol": -6.68, "RPBE": -5.519}], "agreement": {"margin": 0.02, "all methods": {"on_each_member's_sign": {"agree": 4, "disagree": 0}, "on_each_pair's_order": {"agree": 6, "disagree": 0}}, "PBEsol against r²SCAN+rVV10": {"on_each_member's_sign": {"agree": 4, "disagree": 0}, "on_each_pair's_order": {"agree": 6, "disagree": 0}, "mean_difference": -0.719, "mean_absolute_difference_as_percent_of_the_mean_size": 15.0, "mean_absolute_difference_in_changes_between_members_as_percent_of_their_mean_size": 41.9}, "RPBE against r²SCAN+rVV10": {"on_each_member's_sign": {"agree": 4, "disagree": 0}, "on_each_pair's_order": {"agree": 6, "disagree": 0}, "mean_difference": 0.404, "mean_absolute_difference_as_percent_of_the_mean_size": 8.4, "mean_absolute_difference_in_changes_between_members_as_percent_of_their_mean_size": 27.7}}}, {"quantity": "barrier for exchange with a surface atom, in eV", "methods_and_checks": ["Plane-wave PAW in the DFT code. Sites and paths were searched on a learned potential that was corrected to each member's first method, and were converged in every semilocal one, while any hybrid's values are single points. In an exchange the adatom takes a surface atom's place, and that atom becomes the adatom. On flat faces, mostly of metals, r²SCAN+rVV10's barriers have a median error of 26% against 87 measurements, which misses our mark of 20%. No strained, capped, alloyed or partly covered metal was among them."], "members": [{"member": "Mo", "note": "Its own record lists a doubt, and the adatom is only metastable on the surface. A rearranged structure has an adsorption energy of -7.07 eV in r²SCAN+rVV10.", "r²SCAN+rVV10": 1.652, "PBEsol": 1.739, "RPBE": 1.487}, {"member": "Ru", "note": "Its own record lists a doubt, and the adatom is only metastable on the surface. A rearranged structure has an adsorption energy of -7.72 eV in r²SCAN+rVV10.", "r²SCAN+rVV10": 1.232, "PBEsol": 1.376, "RPBE": 1.106}], "agreement": {"margin": 0.02, "all methods": {"on_each_member's_sign": {"agree": 2, "disagree": 0}, "on_each_pair's_order": {"agree": 1, "disagree": 0}}, "PBEsol against r²SCAN+rVV10": {"on_each_member's_sign": {"agree": 2, "disagree": 0}, "on_each_pair's_order": {"agree": 1, "disagree": 0}, "mean_difference": 0.116, "mean_absolute_difference_as_percent_of_the_mean_size": 8.0, "mean_absolute_difference_in_changes_between_members_as_percent_of_their_mean_size": 13.6}, "RPBE against r²SCAN+rVV10": {"on_each_member's_sign": {"agree": 2, "disagree": 0}, "on_each_pair's_order": {"agree": 1, "disagree": 0}, "mean_difference": -0.145, "mean_absolute_difference_as_percent_of_the_mean_size": 10.1, "mean_absolute_difference_in_changes_between_members_as_percent_of_their_mean_size": 9.3}}}]}